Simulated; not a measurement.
{"reaction": "[InCl2(OH)]2 → 2 InCl2(OH)", "what": "Splitting the dimer of dichloro(hydroxo)indium, in the gas", "ligands": {"OH": "hydroxo"}, "about": "Each species is calculated as one uncharged molecule in vacuum, in its lowest form found, whatever its form in a real solid, liquid or vapour. Molecules are chosen to fill series, and some have never been made.", "series": ["Splitting the dimer of MCl2(OH), in the gas", "Splitting the dimer of In(OH)Z2, in the gas", "Splitting the dimer of InCl2Z, in the gas"], "method": {"program": "The DFT code, in Gaussian basis sets, with all electrons and scalar relativity (X2C).", "structures": "Shapes, conformers and spins were searched with the learned potential OrbMol-v2. The lowest few of each spin were then relaxed in PBE0-D3(BJ), which also gave the harmonic vibrations. That used x2c-TZVPPall on C and H, and the energies' basis on other atoms.", "energies": "Single points on those structures, each with a search for lower electronic states, in x2c-TZVPPall (quadruple zeta from K on) with added diffuse functions, and with no counterpoise correction. Open shells are unrestricted, and so is a singlet where that lowers it. Each species has the spin that is lowest in ωB97M-V, which is the main method. ωB97M(2) is a double hybrid.", "CCSD(T)": "On restricted Hartree–Fock orbitals, in x2c-TZVPPall, plus MP2's change on going to x2c-QZVPPall with added diffuse functions. Hf to Hg instead have cc-pwCVTZ-PP and cc-pwCVQZ-PP, with core potentials. The valence is correlated, with any shells just under it, and the rest is frozen. It isn't extrapolated to a complete basis.", "thermal_terms": "An ideal gas at 1 bar, of rigid rotors with PBE0-D3(BJ)'s unscaled harmonic vibrations. The entropy of modes under about 100 cm⁻¹ is damped by Grimme's formula. Only one conformer counts, so entropies and free energies of floppy molecules are rough. All the methods share these terms, and the spin–orbit shift.", "charges_and_bond_orders": "Intrinsic charges and spin populations come from the DFT code's own form of intrinsic atomic orbitals, and bond orders are Wiberg–Mayer indices in similar orbitals.", "spin_orbit_coupling": "Its shift is that of self-consistent two-component PBE0, in a triple-zeta basis with spin–orbit core potentials on heavy atoms. A light degenerate radical has its first-order lowering instead, and a free F, Cl or Br atom has its hydride's shift plus that lowering (an atom's from the DFT code's built-in PBE atom)."}, "check_against_measurements": "This reaction counts as unchecked, as the check had too few cases like it. On 20 measured enthalpies of splitting dimers (halides of Li, Na, K, Al, Ga, In, Sn and Fe, and Al2Me6), ωB97M-V is off by a mean of 5 kJ/mol (3.1%), and passes the marks that were set beforehand.", "check_of_the_search": "Of 139 random reactions that were searched again, with 2.5 times the effort and other random starts, 0 of 263 species and 2 of 32 saddles came out over 4 kJ/mol lower. The largest fall in a barrier was 41 kJ/mol (13%). The reaction enthalpies moved by a mean of 0.1 kJ/mol (0.04%). That leaves out 1 whose repeat hadn't ended.", "products_less_reactants": {"enthalpy_at_298_K_kJ_per_mol": {"ωB97M-V": 222.8, "PBE0-D3(BJ)": 211.9, "r²SCAN-D4": 219.3, "ωB97M(2)": 223.8, "CCSD(T)": 223.8}, "agreement": "The 5 values agree on its sign. They span 12 kJ/mol, or 5% of ωB97M-V's.", "its_parts_kJ_per_mol": {"ωB97M-V electronic energy": 229.5, "spin–orbit shift": -0.3, "PBE0-D3(BJ) zero-point energy": -6.3, "heating to 298 K": -0.1}, "PBE0-D3(BJ)_entropy_at_298_K_J_per_mol_K": 204, "ωB97M-V_Gibbs_energy_at_1_bar_kJ_per_mol": {"298 K": 162, "500 K": 118, "700 K": 74}, "D3(BJ)_dispersion's_part_of_PBE0's_value_kJ_per_mol": 14.9}, "ceilings_on_the_rate": {"method": "A rough ceiling, as no path was searched: the equilibrium constant, times the rate at which the two products would rejoin if every collision of hard spheres 5 Å across did so, and at most kT/h. A barrier to rejoining, a change of spin or the need to line up makes the real rate lower, perhaps by powers of ten. It's the forward rate alone, in the high-pressure limit, so a small molecule at a reactor's pressure can be far slower, and a surface far faster. The rates aren't checked against measurements, and an error of 10 kJ/mol changes one 8-fold at 300 °C. The methods share their entropies, whose error can be tenfold too, and isn't in the spread.", "200 °C": {"log10_of_the_rate_per_s": {"ωB97M-V": -4.4, "PBE0-D3(BJ)": -3.2, "r²SCAN-D4": -4.0, "ωB97M(2)": -4.5, "CCSD(T)": -4.5}, "spread_across_methods_in_powers_of_ten": 1.3, "in_ωB97M-V": {"set_by": "the products' parting", "ΔH_kJ_per_mol": 220, "log10_of_the_prefactor_of_exp(−ΔH/RT)_per_s": 19.9}}, "300 °C": {"log10_of_the_rate_per_s": {"ωB97M-V": -0.1, "PBE0-D3(BJ)": 0.9, "r²SCAN-D4": 0.3, "ωB97M(2)": -0.1, "CCSD(T)": -0.2}, "spread_across_methods_in_powers_of_ten": 1.1, "in_ωB97M-V": {"set_by": "the products' parting", "ΔH_kJ_per_mol": 219, "log10_of_the_prefactor_of_exp(−ΔH/RT)_per_s": 19.9}}, "400 °C": {"log10_of_the_rate_per_s": {"ωB97M-V": 3.0, "PBE0-D3(BJ)": 3.8, "r²SCAN-D4": 3.3, "ωB97M(2)": 2.9, "CCSD(T)": 2.9}, "spread_across_methods_in_powers_of_ten": 0.9, "in_ωB97M-V": {"set_by": "the products' parting", "ΔH_kJ_per_mol": 217, "log10_of_the_prefactor_of_exp(−ΔH/RT)_per_s": 19.9}}}, "species": [{"species": "[InCl2(OH)]2", "name": "dichloro(hydroxo)indium dimer", "formula": "H2Cl4In2O2", "spin": "singlet", "starts_relaxed": {"by the learned potential": 64, "by DFT, until clearly higher": 2}, "in_PBE0-D3(BJ)": {"bonds_to_the_centre": [{"ligand": "Cl", "count": 4, "distances_Å": {"In–Cl": 2.303}, "bond_order": 0.91, "relaxed_force_constant_N_per_m": 224, "ligand's_intrinsic_charge_e": -0.36}, {"ligand": "OH", "count": 2, "binds": "bridging", "distances_Å": {"In–O": [2.123, 2.124]}, "sum_of_those_bonds'_orders": 0.89, "ligand's_intrinsic_charge_e": -0.42}], "angles_degrees": {"Cl–In–Cl": [126], "Cl–In–O": [107, 114], "O–In–O": [79]}, "distance_between_the_centres_Å": 3.287, "bond_order_between_the_centres": 0.02, "centre's_charge_e": {"intrinsic": 1.14, "Bader": 1.78}, "dipole_moment_D": 0.03, "highest_filled_level_eV": -9.28, "orbital_gap_eV": 6.55, "zero_point_energy_kJ_per_mol": 87.0, "entropy_at_298_K_J_per_mol_K": 494, "strongest_harmonic_infrared_bands_[cm⁻¹,km/mol]": [[384, 117], [397, 159], [463, 185], [876, 176], [3889, 175]], "atoms_Å": "In 0.000 0.000 0.000; Cl 1.537 -0.780 -1.528; Cl -0.849 2.140 0.078; O 0.377 -0.592 2.005; H 0.419 0.099 2.669; In -1.081 -2.111 2.277; Cl -2.623 -1.312 3.790; Cl -0.242 -4.255 2.219; O -1.449 -1.527 0.268; H -1.486 -2.219 -0.396"}}, {"species": "InCl2(OH)", "name": "dichloro(hydroxo)indium", "formula": "HCl2InO", "spin": "singlet", "starts_relaxed": {"by the learned potential": 24, "by DFT, until clearly higher": 3}, "in_PBE0-D3(BJ)": {"bonds_to_the_centre": [{"ligand": "Cl", "count": 1, "distances_Å": {"In–Cl": 2.292}, "bond_order": 0.94, "relaxed_force_constant_N_per_m": 233, "ligand's_intrinsic_charge_e": -0.35}, {"ligand": "Cl", "count": 1, "distances_Å": {"In–Cl": 2.308}, "bond_order": 0.9, "relaxed_force_constant_N_per_m": 219, "ligand's_intrinsic_charge_e": -0.37}, {"ligand": "OH", "count": 1, "distances_Å": {"In–O": 1.962}, "bond_order": 0.82, "relaxed_force_constant_N_per_m": 325, "ligand's_intrinsic_charge_e": -0.45}], "angles_degrees": {"Cl–In–Cl": [120], "Cl–In–O": [120]}, "centre's_charge_e": {"intrinsic": 1.17, "Bader": 1.7}, "dipole_moment_D": 1.34, "highest_filled_level_eV": -9.27, "orbital_gap_eV": 6.64, "zero_point_energy_kJ_per_mol": 40.3, "entropy_at_298_K_J_per_mol_K": 349, "strongest_harmonic_infrared_bands_[cm⁻¹,km/mol]": [[313, 82], [392, 70], [625, 81], [850, 73], [3891, 79]], "atoms_Å": "In 0.000 0.000 0.000; Cl -1.011 -1.942 0.677; Cl -1.238 1.928 -0.274; O 1.931 0.014 -0.348; H 2.243 0.878 -0.626"}}], "notes_on_the_results": {"remarks": ["The dimer is bridged by 2 OH."]}, "run_times": ["search over shapes, conformers and spins, with the learned potential OrbMol-v2, 2 runs (5 to 10 atoms): 23 to 93 s each on 4 vCPUs (AMD EPYC).", "PBE0-D3(BJ) relaxations and vibrations, in the DFT code (10 atoms): 547 s on 8 vCPUs (AMD EPYC).", "single points in four functionals, with PBE0's charges and bond orders, in the DFT code (10 atoms): 115 s on 8 vCPUs (AMD EPYC).", "PBE0-D3(BJ) relaxations and vibrations, in the DFT code (5 atoms): 164 s on 4 vCPUs (AMD EPYC).", "single points in four functionals, with PBE0's charges and bond orders, in the DFT code (5 atoms): 76 s on 4 vCPUs (AMD EPYC).", "PBE0 single points without and with spin–orbit coupling, in the DFT code (10 atoms): 14 s on 8 vCPUs (AMD EPYC).", "CCSD(T) in a triple-zeta basis, and MP2 in a quadruple-zeta one, in the DFT code (10 atoms): 268 s on 16 vCPUs (AMD EPYC).", "PBE0 single points without and with spin–orbit coupling, in the DFT code (5 atoms): 10 s on 4 vCPUs (AMD EPYC).", "CCSD(T) in a triple-zeta basis, and MP2 in a quadruple-zeta one, in the DFT code (5 atoms): 22 s on 8 vCPUs (AMD EPYC)."]}